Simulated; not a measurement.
{"formula": "Y2InN", "space_group": "R-3m", "property": "Bader charges", "method": {"name": "r²SCAN, with Bader's analysis of the density", "program": "our DFT code", "known_error": "In our tests on over 100 crystals, our DFT code's and VASP's mean charges of an element differed by 0.01 e in the median, and by about 0.3 e at most, in perchlorates, where our DFT code's match a calculation with all the electrons."}, "notes": ["A Bader charge is not an oxidation state: in a salt it's usually smaller, and in an alloy it also counts how the atoms share the space.", "Our own script averages the atoms' charges, and gives any maximum of the density on a bond between two like atoms of a non-metal or metalloid to those atoms.", "Electrons between the atoms, as in an electride, count as an atom's unless the density has a maximum there."], "values": {"mean_charges_e": {"Y": 1.66, "In": -1.27, "N": -2.04}, "mean_basin_volumes_Å3": {"Y": 15.9, "In": 36.0, "N": 16.7}}, "structure": {"cell": {"a": 3.534, "c": 23.455}, "sites": [["Y", "6c", 0, 0, 0.2235], ["In", "3a", 0, 0, 0], ["N", "3b", 0, 0, 0.5]], "relaxed_in": "r²SCAN", "starting_structure": "a calculated one from the Alexandria database"}, "ground_state": {"method": "r²SCAN", "program": "our DFT code", "energy_above_hull_meV_per_atom": 97, "magnetic_order": "none"}, "run_times": {"this_property": ["Our DFT code, r²SCAN single point with Bader charges (4 atoms, 2,700 k-points): 19 s on 4 vCPUs (AMD EPYC)."]}}